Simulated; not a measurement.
{"material": "Cr(110) on Si₂N₂O(110) (sinoite structure)", "family": "metal films on covalent crystals", "design": {"metal": "Cr(110)", "substrate": "Si2N2O(110)"}, "interface": "Cr(110) on Si₂N₂O(110) (sinoite structure)", "metal_structure": "bcc", "model": "A clean film on a clean face, at 0 K. It is strained to a common cell with at least six of its atoms to a layer, and never to a smaller one or a multiple of that, even where the two lattices match, so it usually meets the face at many different sites. The work of adhesion is the work to part them, or twice the metal's surface energy if that is less. The contact angle follows from it by the Young–Dupré equation.", "method": "r²SCAN+rVV10 with PAW at 450 eV, in our DFT code. The learned potential PET-MAD searched for the face's reconstruction and the film's placing, and DFT relaxed the lowest that it found, with the ceramic's lower half held and the film's outer layers rigid. There is no dipole correction. Each material's crystal and surface energy, and an insulator's band edges, were calculated once beforehand, and aren't among this design's timed runs.", "check_against_measurements": {"summary": "This method failed its check. The work of adhesion was compared with published wetting, mostly read at second hand. Nearly all is of liquid drops, whose works were divided by 0.78, the median ratio of the liquids' measured tensions to the calculated surface energies. On 27 pairs, changes were 0.65 J/m² off, where 0.45 was allowed and predicting none gives 0.61, and the values were 0.7 J/m² too high on average, perhaps because the measured faces were oxidised. Changes of metal on one crystal were 0.44 off, against 0.70, and changes of crystal 0.92, against 0.36. The angle was not scored, and the height and the barrier are unchecked. Only six of the listed crystals were compared, and no film of Sb, Bi or a compound.", "properties": {}}, "warnings": ["This method makes chromium far too magnetic, with 2.4 to 2.8 μB inside test films and a lattice constant of 2.945 Å in our DFT code, and 2.7 μB and 2.950 Å for the crystal in VASP, against a measured 0.62 μB and 2.884 Å (as quoted by Harris-Lee et al. 2021, arXiv:2103.02532). Held nonmagnetic, in cells of other strains, its surface energy was a quarter higher, and its work to part about 0.1 J/m² higher on three oxides and 1.0 higher on one nitride. So its values needn't be real chromium's.", "The pair was screened for reactions by a potential with no spin, which can miss this metal's."], "work_of_adhesion_J_per_m2": 2.44, "work_to_part_J_per_m2": 2.44, "work_to_part_before_sides_relax_J_per_m2": 3.39, "work_to_part_by_PET_MAD_J_per_m2": 2.38, "contact_angle_degrees": 103, "metal_surface_energy_J_per_m2": 3.13, "ceramic_surface_energy_mean_of_both_faces_J_per_m2": 2.17, "first_layer_above_highest_ceramic_atom_angstrom": 1.82, "first_layer_to_nearest_ceramic_atom": {"Cr–N": {"least_angstrom": 1.95, "mean_angstrom": 2.83}, "Cr–Si": {"least_angstrom": 2.41, "mean_angstrom": 2.77}, "Cr–O": {"least_angstrom": 2.35, "mean_angstrom": 3.23}}, "in_the_top_angstrom_of_a_cell_of_the_bare_face": "1 N, 1 Si and 1 O", "area_angstrom2": 75.8, "film_principal_strains": [0.0218, 0.0074], "angle_as_laid_between_film_shortest_in_plane_bond_and_face_shortest_repeat_degrees": 19.7, "k_mesh": [5, 2, 1], "electron_barrier_with_HSE06_edges_eV": 3.8, "ceramic_HSE06_gap_on_its_mesh_eV": 6.68, "barrier_range_over_the_middle_atoms_eV": 0.35, "barrier_definition": "The bulk's HSE06 conduction edge, lined up on the electrostatic potential at the slab's middle atoms, less the slab's r²SCAN+rVV10 Fermi level. The range is the span of those atoms' line-ups. That span is between single sites of a thin, relaxed slab, and isn't the mean's error. In 173 test designs the innermost atoms alone moved the mean by at most about 0.25 eV.", "bulk_HSE06_and_r2SCAN_edges_seconds_on_16_CPUs": 11, "crystals": ["Si₂N₂O is indexed in Cmc21, with a = 8.867 Å, b = 5.481 Å, c = 4.845 Å, as DFT relaxed it. It started from the Crystallography Open Database's entry 2000185, which PET-MAD relaxed first."], "structure_relaxed_by_PET_MAD": {"cell_angstrom": [[0.0, 5.212, 0.0], [-14.535, 0.0, 0.0], [0.0, 0.0, 26.551]], "elements": ["N", "N", "N", "Si", "Si", "Si", "O", "O", "O", "N", "N", "N", "Si", "Si", "Si", "Si", "Si", "Si", "N", "N", "N", "O", "O", "O", "Si", "Si", "Si", "N", "N", "N", "N", "N", "N", "Si", "Si", "Si", "O", "O", "O", "N", "N", "N", "Si", "Si", "Si", "Si", "Si", "Si", "N", "N", "N", "O", "O", "O", "Si", "Si", "Si", "N", "N", "N", "Cr", "Cr", "Cr", "Cr", "Cr", "Cr", "Cr", "Cr", "Cr", "Cr", "Cr", "Cr", "Cr", "Cr", "Cr", "Cr", "Cr", "Cr", "Cr", "Cr", "Cr", "Cr", "Cr", "Cr", "Cr", "Cr", "Cr", "Cr", "Cr", "Cr", "Cr", "Cr", "Cr", "Cr", "Cr", "Cr", "Cr", "Cr", "Cr", "Cr", "Cr", "Cr", "Cr", "Cr", "Cr", "Cr", "Cr", "Cr"], "positions_angstrom": [[-8.956, 3.495, 5.5], [-4.111, 3.495, 5.5], [-13.801, 3.495, 5.5], [-7.454, 3.856, 5.913], [-2.609, 3.856, 5.913], [-12.299, 3.856, 5.913], [-6.872, 0.126, 6.029], [-2.026, 0.126, 6.029], [-11.716, 0.126, 6.029], [-6.505, 2.692, 6.653], [-1.66, 2.692, 6.653], [-11.35, 2.692, 6.653], [-4.81, 2.925, 6.9], [-14.5, 2.925, 6.9], [-9.655, 2.925, 6.9], [-7.26, 1.242, 7.186], [-2.415, 1.242, 7.186], [-12.105, 1.242, 7.186], [-8.94, 1.427, 7.472], [-4.095, 1.427, 7.472], [-13.785, 1.427, 7.472], [-9.468, 4.005, 8.137], [-4.623, 4.005, 8.137], [-14.313, 4.005, 8.137], [-4.847, 0.339, 8.589], [-0.002, 0.339, 8.589], [-9.692, 0.339, 8.589], [-6.523, 0.718, 8.65], [-1.678, 0.718, 8.65], [-11.368, 0.718, 8.65], [-8.93, 0.505, 10.125], [-4.102, 0.552, 10.144], [-13.795, 0.534, 10.132], [-7.255, 0.859, 10.208], [-2.421, 0.927, 10.202], [-12.123, 0.919, 10.184], [-6.982, 2.366, 10.739], [-2.098, 2.418, 10.777], [-11.949, 2.466, 10.64], [-6.512, 4.968, 11.331], [-1.679, 5.053, 11.319], [-11.363, 5.035, 11.293], [-4.831, 5.184, 11.598], [-14.542, 5.32, 11.618], [-9.676, 5.176, 11.569], [-7.242, 3.485, 11.89], [-2.417, 3.588, 11.872], [-12.131, 3.578, 11.813], [-8.927, 3.731, 12.131], [-4.115, 3.7, 12.068], [-13.769, 3.912, 12.226], [-9.379, 1.083, 12.72], [-4.473, 1.064, 12.801], [-14.241, 1.313, 12.698], [-4.787, 2.652, 13.3], [-0.024, 2.824, 13.314], [-9.652, 2.626, 13.268], [-6.493, 2.935, 13.352], [-1.675, 3.306, 13.397], [-11.34, 2.986, 13.197], [-6.624, 4.057, 15.083], [-4.11, 5.779, 15.084], [-8.914, 7.631, 15.477], [-13.723, 4.089, 15.254], [-11.44, 5.725, 15.289], [-16.344, 7.587, 15.15], [-6.731, 6.898, 15.046], [-4.145, 3.296, 15.431], [-8.927, 4.9, 15.144], [-13.909, 6.598, 15.213], [-11.457, 3.304, 15.014], [-16.386, 4.814, 15.048], [-7.812, 5.777, 17.037], [-5.424, 7.553, 17.037], [-10.204, 4.103, 17.08], [-15.05, 5.835, 16.991], [-12.669, 7.537, 17.035], [-17.394, 4.149, 17.079], [-5.378, 5.036, 16.998], [-17.493, 6.658, 17.021], [-7.704, 3.289, 17.118], [-12.626, 4.922, 17.05], [-10.289, 6.663, 17.068], [-15.064, 3.227, 17.034], [-6.583, 4.091, 18.969], [-4.161, 5.829, 18.969], [-9.006, 7.566, 18.969], [-13.85, 4.091, 18.969], [-11.428, 5.829, 18.969], [-16.273, 7.566, 18.969], [-6.583, 6.697, 18.969], [-4.16, 3.223, 18.969], [-9.006, 4.96, 18.969], [-13.85, 6.697, 18.969], [-11.428, 3.223, 18.969], [-16.273, 4.96, 18.969], [-7.794, 5.829, 21.051], [-5.372, 7.566, 21.051], [-10.217, 4.091, 21.051], [-15.062, 5.829, 21.051], [-12.639, 7.566, 21.051], [-17.484, 4.091, 21.051], [-5.372, 4.96, 21.051], [-17.484, 6.697, 21.051], [-7.794, 3.223, 21.051], [-12.639, 4.96, 21.051], [-10.217, 6.697, 21.051], [-15.062, 3.223, 21.051]]}, "structure_relaxed_by_DFT": {"cell_angstrom": [[0.0, 5.212, 0.0], [-14.535, 0.0, 0.0], [0.0, 0.0, 26.551]], "elements": ["N", "N", "N", "Si", "Si", "Si", "O", "O", "O", "N", "N", "N", "Si", "Si", "Si", "Si", "Si", "Si", "N", "N", "N", "O", "O", "O", "Si", "Si", "Si", "N", "N", "N", "N", "N", "N", "Si", "Si", "Si", "O", "O", "O", "N", "N", "N", "Si", "Si", "Si", "Si", "Si", "Si", "N", "N", "N", "O", "O", "O", "Si", "Si", "Si", "N", "N", "N", "Cr", "Cr", "Cr", "Cr", "Cr", "Cr", "Cr", "Cr", "Cr", "Cr", "Cr", "Cr", "Cr", "Cr", "Cr", "Cr", "Cr", "Cr", "Cr", "Cr", "Cr", "Cr", "Cr", "Cr", "Cr", "Cr", "Cr", "Cr", "Cr", "Cr", "Cr", "Cr", "Cr", "Cr", "Cr", "Cr", "Cr", "Cr", "Cr", "Cr", "Cr", "Cr", "Cr", "Cr", "Cr", "Cr", "Cr", "Cr"], "positions_angstrom": [[-8.956, 3.495, 5.5], [-4.111, 3.495, 5.5], [-13.801, 3.495, 5.5], [-7.454, 3.856, 5.913], [-2.609, 3.856, 5.913], [-12.299, 3.856, 5.913], [-6.872, 0.126, 6.029], [-2.026, 0.126, 6.029], [-11.716, 0.126, 6.029], [-6.505, 2.692, 6.653], [-1.66, 2.692, 6.653], [-11.35, 2.692, 6.653], [-4.81, 2.925, 6.9], [-14.5, 2.925, 6.9], [-9.655, 2.925, 6.9], [-7.26, 1.242, 7.186], [-2.415, 1.242, 7.186], [-12.105, 1.242, 7.186], [-8.94, 1.427, 7.472], [-4.095, 1.427, 7.472], [-13.785, 1.427, 7.472], [-9.468, 4.005, 8.137], [-4.623, 4.005, 8.137], [-14.313, 4.005, 8.137], [-4.847, 0.339, 8.589], [-0.002, 0.339, 8.589], [-9.692, 0.339, 8.589], [-6.523, 0.718, 8.65], [-1.678, 0.718, 8.65], [-11.368, 0.718, 8.65], [-8.937, 0.514, 10.13], [-4.103, 0.54, 10.136], [-13.798, 0.556, 10.124], [-7.257, 0.858, 10.212], [-2.422, 0.924, 10.207], [-12.122, 0.935, 10.184], [-6.976, 2.365, 10.73], [-2.097, 2.413, 10.777], [-11.906, 2.481, 10.606], [-6.516, 4.956, 11.321], [-1.684, 5.042, 11.309], [-11.37, 5.046, 11.289], [-4.832, 5.155, 11.581], [-14.544, 5.3, 11.6], [-9.685, 5.18, 11.575], [-7.25, 3.477, 11.891], [-2.4, 3.577, 11.887], [-12.135, 3.574, 11.796], [-8.943, 3.717, 12.105], [-4.106, 3.685, 12.078], [-13.793, 3.859, 12.125], [-9.379, 1.059, 12.77], [-4.473, 1.034, 12.774], [-14.238, 1.262, 12.714], [-4.826, 2.61, 13.253], [-0.006, 2.803, 13.268], [-9.738, 2.634, 13.215], [-6.519, 2.927, 13.351], [-1.655, 3.291, 13.406], [-11.397, 2.985, 13.193], [-6.556, 4.106, 15.118], [-4.157, 5.913, 15.077], [-8.948, 7.548, 15.499], [-13.811, 4.018, 15.389], [-11.383, 5.773, 15.32], [-16.257, 7.501, 15.196], [-6.598, 6.761, 15.104], [-4.14, 3.246, 15.468], [-8.945, 4.931, 15.103], [-13.828, 6.647, 15.256], [-11.358, 3.145, 15.136], [-16.271, 4.862, 15.098], [-7.732, 5.802, 17.321], [-5.342, 7.545, 17.332], [-10.172, 4.086, 17.347], [-15.036, 5.801, 17.315], [-12.592, 7.525, 17.333], [-17.425, 4.1, 17.333], [-5.344, 4.991, 17.307], [-17.435, 6.653, 17.311], [-7.725, 3.246, 17.343], [-12.59, 4.92, 17.338], [-10.188, 6.677, 17.366], [-15.031, 3.172, 17.337], [-6.541, 4.075, 19.409], [-4.119, 5.812, 19.409], [-8.964, 7.55, 19.409], [-13.809, 4.075, 19.409], [-11.386, 5.812, 19.409], [-16.231, 7.55, 19.409], [-6.541, 6.681, 19.409], [-4.119, 3.206, 19.409], [-8.964, 4.944, 19.409], [-13.809, 6.681, 19.409], [-11.386, 3.206, 19.409], [-16.231, 4.944, 19.409], [-7.753, 5.812, 21.492], [-5.33, 7.55, 21.492], [-10.175, 4.075, 21.492], [-15.02, 5.812, 21.492], [-12.598, 7.55, 21.492], [-17.442, 4.075, 21.492], [-5.33, 4.944, 21.492], [-17.442, 6.681, 21.492], [-7.753, 3.206, 21.492], [-12.598, 4.944, 21.492], [-10.175, 6.681, 21.492], [-15.02, 3.206, 21.492]]}, "run_times": ["search of a film's placings with PET-MAD (108 atoms): 125 s on 16 vCPUs (AMD EPYC).", "r²SCAN+rVV10 relaxation of a slab in our DFT code (108 atoms): 472 s on 60 vCPUs (AMD EPYC).", "r²SCAN+rVV10 relaxation of a slab in our DFT code, 6 runs (48 to 60 atoms): 33 to 175 s each on 16 vCPUs (AMD EPYC, Intel Xeon).", "r²SCAN+rVV10 levels of a slab in our DFT code (108 atoms): 101 s on 60 vCPUs (AMD EPYC)."]}